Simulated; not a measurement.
{"formula": "Rb4FeSe4", "space_group": "P4_2/nmc", "property": "magnetic ground state among collinear orders", "method": {"name": "r²SCAN+rVV10", "program": "dft", "known_error": "On metals of V to Ni other than oxides and halides in our tests, it told rightly whether a magnet has a net moment or is an antiferromagnet in 82 of 96, made strong magnets' net moments 14% too large on average, and gave moments to 13 of 22 that have no magnetic order. Its competing phases and elements may have used any of our builds. Put on one zero, their energies agreed within 0.13 meV per atom in nine of ten, but about one magnetic run in fifty ended in another state."}, "notes": ["The moments are spins alone, and a site's is that within a sphere whose radius is about 0.4 of its atom's shortest bond.", "The polarisation is averaged over about 0.1 eV.", "r²SCAN+rVV10 can give a metal moments that are too large, or that the real one lacks, and can choose the wrong order."], "caution": "Some of these results are doubtful; see the notes after them.", "structure": {"origin_choice": 2, "cell": {"a": 9.517, "c": 6.963}, "sites": [["Rb", "8g", 0.25, 0.0235, 0.591], ["Fe", "2a", 0.75, 0.25, 0.75], ["Se", "8g", 0.25, 0.5377, 0.0816]], "relaxed_in": "r²SCAN+rVV10", "starting_structure": "a calculated one from the Alexandria database"}, "values": {"magnetic_order": "ferromagnetic", "kind_of_order_is_decided_in_this_method": true, "net_moment_μB_per_formula_unit": 4.0, "magnetisation_T": 0.15, "site_moments_μB": {"Fe": 3.2, "Se": 0.05}, "spin_polarisation_at_fermi_level_percent": 100, "whole_band_gap_of_the_insulating_spin_eV": 1.49, "list_of_orders": [{"order": "parallel spins", "energy_meV_per_magnetic_atom": 0}, {"order": "spins opposed in none of the Fe–Fe pairs at 6.96 Å and half at 7.58 Å", "energy_meV_per_magnetic_atom": 6.2}, {"order": "spins opposed in half of the Fe–Fe pairs at 6.96 Å and half at 7.58 Å", "energy_meV_per_magnetic_atom": 7.1}, {"order": "spins opposed in all of the Fe–Fe pairs at 6.96 Å and half at 7.58 Å", "energy_meV_per_magnetic_atom": 11.1}]}, "ground_state": {"method": "r²SCAN+rVV10", "program": "dft", "energy_above_hull_meV_per_atom": 70}, "notes_on_the_results": {"notes": ["By their coarse meshes of k-points, the list's energies can be several meV off.", "This is the lowest state found from eight collinear starts. The list's distances and energies, per Fe, are from rougher runs with fewer k-points, on the structure relaxed from parallel spins. With the two compared states relaxed and with the full k-points, the best other state lies 5.8 meV per Fe higher. The list leaves out further states, from +23 up.", "The Fe ions lie on a symmetry axis and, by a rough count from the net moment, may have their d level partly filled. Uniform strains that split it led to no clearly lower state, but no run started from a Jahn–Teller distortion that alternates from ion to ion. So r²SCAN+rVV10 could have missed a gap that needs such a distortion, or an order of the orbitals or charges.", "It is a half-metal, with its gap in the minority spin."]}}